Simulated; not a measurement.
{"formula": "TiNi5Al2", "space_group": "I4/mmm", "property": "optical response and colour of a metal", "method": {"name": "r²SCAN", "program": "dft", "known_error": "In our tests on 21 metals, its reflectance near 633 nm missed the measured one by 4 percentage points in the median, but by 19 to 28 in copper, TiN and AuAl₂, and in an earlier test by 38 in VN."}, "notes": ["The spectrum is that of independent particles, without local fields or spin–orbit coupling. The free electrons' damping isn't calculated, but taken as 0.1 eV. The transitions between bands are smeared by 0.1 eV, and their lifetimes, which would smooth peaks and dips, are left out.", "A reflectance is a flat surface's at normal incidence, and the colour is that of its mirror reflection in daylight. They and ε are means over polarisations. The film is free-standing and has that mean ε, and the sunlight is AM1.5G. The sphere is far smaller than the wavelength, and a value for a range is a mean over photon energy.", "The lowest plasmon is taken as the first energy at which ε₁ rises through zero with an ε₂ under 2, or under 5 if that zero is sharp. The strongest peak of energy loss can lie far higher. Over 8 eV ε₁ often grazes zero, so the plasmon can be many eV wide, and another zero could have counted. Its energy hasn't been tested against measurement."], "values": {"unscreened_plasma_energy_of_free_electrons_eV": 3.3, "least_unscreened_plasma_energy_over_polarisations_eV": 2.89, "polarisation_of_plasmon_and_onset": "across c", "lowest_plasmon_eV": 17.38, "interband_onset_eV": null, "reflectance_percent": {"450 nm": 60, "550 nm": 60, "633 nm": 66, "650 nm": 65}, "permittivity_at_633_nm": {"ε1": -4.1, "ε2": 34}, "interband_ε2": {"0.5 eV": 37, "0.75 eV": 51, "1 eV": 31, "1.25 eV": 30, "1.5 eV": 49, "2 eV": 32, "3 eV": 15, "5 eV": 8.9}, "plasmonic_quality_−ε1/ε2_at_633_nm": 0.12, "colour_CIELAB": {"L*": 83, "a*": 4, "b*": 2, "C*": 5}, "sunlight_absorbed_by_an_opaque_piece_percent": 39, "daylight_through_a_10_nm_film_percent": 17, "width_of_hyperbolic_range_eV": 0.0, "absorption_of_a_small_sphere_in_water_um2_per_um3": {"400 to 700 nm": 12, "700 to 1350 nm": 3.5}, "mean_interband_ε2_from_800_to_2500_nm": 39}, "structure": {"cell": {"a": 3.721, "c": 13.41}, "sites": [["Ti", "2a", 0, 0, 0], ["Ni", "2b", 0, 0, 0.5], ["Ni", "8g", 0, 0.5, 0.1279], ["Al", "4e", 0, 0, 0.2518]], "relaxed_in": "r²SCAN", "starting_structure": "a calculated one from the Alexandria database"}, "ground_state": {"method": "r²SCAN", "program": "dft", "energy_above_hull_meV_per_atom": 43, "magnetic_order": "none"}, "notes_on_the_results": {"notes": ["The free electrons' plasma energy is 3.30 eV (3.5 across c and 2.9 along c). The plasmon is given for light polarised across c, where the crystal conducts best. That polarisation's ε₁ first rises through zero at 0.48 eV, but with an ε₂ of 53 that is too damped to count as a plasmon. The lowest zero that is sharp, or has little loss, is the plasmon at 17.38 eV.", "Up to 8 eV, the mean ε₂ of the transitions between bands has local peaks of 53 at 0.7 eV, 54 at 1.6 eV and 12 at 4.6 eV. For light polarised across c, the ε₂ of the transitions between bands is already over 1 at 0.3 eV, the lowest energy that is looked at, so no onset is given. A clear window, in which it stays under 1 just above the plasmon, is looked for only where the plasmon lies under 5 eV.", "At 633 nm, by axis, ε is 6.2 + 35i across c and −25 + 30i along c. Depending on the polarisation, it reflects 60% across c and 76% along c, a contrast of 16 points.", "Between 0.5 and 5 eV, a small sphere of it in water absorbs with its most prominent peak at 4.04 eV, where its cross-section for each volume is 46 μm² per μm³ and ε is −1.1 + 7.8i for the polarisation that absorbs most. By 5 eV that cross-section has risen further, to 59. The sphere's plasmon needs ε₁ near −3.5 and a small ε₂.", "From 4.11 eV to 4.59 eV, ε₁ is negative for one polarisation and positive for another, and that is the widest of several such stretches. But to count as hyperbolic it has to be larger in size than ε₂ in both, and no such range is 0.05 eV wide. Within that stretch it comes nearest at 4.24 eV, where ε is 1.7 + 9.1i across c and −3.9 + 10i along c."]}, "run_times": {"this_property": ["r²SCAN single point with independent-particle optics (8 atoms, 800 k-points, 400-point k-mesh for the optics, 116 bands, k·p interpolation between the k-points): 83 s on 4 vCPUs (AMD EPYC)."]}}